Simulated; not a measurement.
{"formula": "CaMnTeO6", "space_group": "P312", "property": "surface energy and band edges", "of": {"face": "(1 1 -2 1)", "termination": "half a plane of O, with half a plane of CaO2 at 0.24 Å, half a plane of O at 0.37 Å and MnTe at 1.31 Å beneath it as cut"}, "method": {"name": "r²SCAN+U (U = 1.7 eV on Mn) on a slab, with HSE06 for the band edges that are marked so", "program": "dft", "known_error": "Magnets with a gap are untested, and on ten faces of other crystals ionisation energies were on average 0.8 eV too low in r²SCAN and 0.4 eV off in HSE06, and up to 1.7 and 1.1 too low. No slab in those tests had a U."}, "notes": ["The slab was started in the crystal's magnetic order, and no other was tried at the face.", "The band edges are the crystal's own, and leave out the face's states in the gap.", "The moments are sizes, for each element's outermost atoms, however deep those lie. Each is within a sphere whose radius is about 0.4 of its atom's shortest bond, so a change in that bond at the face changes the value by that alone.", "The cut isn't flat, but goes round some atoms.", "The cut breaks 6.1 Ca–O (2.38 Å), 4.0 Mn–O (1.91 Å) and 4.0 Te–O (1.93 Å) bonds per nm², for the two new faces together.", "With a U, the d or f electrons at a face may have several states, and no other was sought.", "The slab is bare and stoichiometric. A learned potential (PET-OMat) chose its cut and starting positions, from which r²SCAN+U relaxed it, with its middle held. A reconstruction may have been missed.", "The values leave out spin–orbit coupling.", "The remaining notes are on the crystal's structure and ground state.", "In our tests on oxides, the gap in r²SCAN with a U missed measured ones by 0.5 eV on average, and was about as often too wide as too narrow.", "r²SCAN+U can choose the wrong magnetic order, or give one to a crystal that really has none."], "structure": {"cell": {"a": 5.051, "c": 5.057}, "sites": [["Ca", "1a", 0, 0, 0], ["Mn", "1d", "1/3", "2/3", 0.5], ["Te", "1f", "2/3", "1/3", 0.5], ["O", "6l", 0.0031, 0.3732, 0.7099]], "relaxed_in": "r²SCAN+U (U = 1.7 eV on Mn)", "starting_structure": "a calculated one, made by putting other elements into a structure from the Materials Project or the Crystallography Open Database and relaxing it with the learned potential PET-OMat", "slab": {"atoms": 180, "thickness_A": 22.6, "surface_cell": {"a": 8.75, "b": 11.3, "gamma": 90.0}}}, "values": {"surface_energy_J_per_m2": 1.42, "ionisation_energy_eV": 7.87, "electron_affinity_eV": 4.88, "ionisation_energy_hse06_eV": 8.71, "electron_affinity_hse06_eV": 4.49, "gap_at_face_eV": 1.26, "filled_surface_states_above_valence_top_eV": 1.22, "empty_surface_states_below_conduction_bottom_eV": 0.5, "tensile_surface_stress_averaged_over_directions_N_per_m": 0.7, "outer_atoms_move_out_from_slab_middle_A": {"O": 0.0}, "moment_within_spheres_of_topmost_atoms_μB": {"Mn": 2.35}, "their_moment_within_spheres_in_the_crystal_μB": {"Mn": 2.61}}, "ground_state": {"method": "r²SCAN+U", "program": "dft", "energy_above_hull_meV_per_atom": 0, "magnetic_order": "antiferromagnetic"}, "run_times": {"this_property": ["The learned potential PET-OMat, first guess at the structure, which DFT may not use (36 atoms): 11 s on 4 vCPUs (AMD EPYC).", "The learned potential PET-OMat, screening and relaxations of candidate slabs, 7 runs: from 8 s (at most 96 atoms) to 7.4 min (at most 200 atoms, 6 faces) on 16 vCPUs (AMD EPYC), summing to 22 min.", "r²SCAN+U single point, 15 runs (spin-polarised): from 22 s (36 atoms, 24 k-points) to 11 min (108 atoms, 32 k-points, cell with vacuum) on 16 vCPUs (AMD EPYC), summing to 58 min.", "r²SCAN+U single point, 2 runs (180 atoms, 32 k-points, spin-polarised, cell with vacuum): 13 to 19 min each on 32 vCPUs (AMD EPYC).", "r²SCAN+U single point, 4 runs (spin-polarised): from 19 s (36 atoms, 36 k-points) to 5.7 min (36 atoms, 480 k-points) on 16 vCPUs (AMD EPYC), summing to 12 min.", "r²SCAN+U single point (108 atoms, 6 k-points, spin-polarised, cell with vacuum): 6 s on one H100 GPU.", "r²SCAN+U single point (36 atoms, 30 k-points, spin-polarised): 77 s on 4 vCPUs (Intel Xeon 6975P-C).", "r²SCAN+U relaxation in a fixed cell, 2 runs (108 atoms, 4 k-points, spin-polarised, cell with vacuum): 1.9 min (6 steps) and 1.9 min (5 steps) on 16 vCPUs (AMD EPYC).", "r²SCAN+U relaxation in a fixed cell, 6 runs (spin-polarised, cell with vacuum): from 2.3 min (144 atoms, 4 k-points, 3 steps) to 30 min (108 atoms, 18 k-points, 13 steps) on 16 vCPUs (AMD EPYC), summing to 57 min.", "r²SCAN+U relaxation in a fixed cell (180 atoms, 18 k-points, spin-polarised, cell with vacuum, 7 steps): 19 min on 32 vCPUs (AMD EPYC).", "r²SCAN+U single point with band energies, 4 runs (spin-polarised): from 13 s (36 atoms, 16 k-points, bands at 1 k-point) to 16 min (180 atoms, 12 k-points, bands at 14 k-points, cell with vacuum) on 16 vCPUs (AMD EPYC), summing to 38 min.", "r²SCAN+U single point with band energies (180 atoms, 32 k-points, bands at 17 k-points, spin-polarised, cell with vacuum): 24 min on 32 vCPUs (AMD EPYC).", "HSE06 single point with band energies (36 atoms, 16 k-points, bands at 2 k-points, spin-polarised): 1.9 min on 16 vCPUs (AMD EPYC).", "HSE06 single point, 4 runs (108 atoms, spin-polarised, cell with vacuum): from 10 min (4 k-points) to 28 min (6 k-points) on 16 vCPUs (AMD EPYC), summing to 60 min.", "Together these used 108 vCPU-hours and 6 s of an H100.", "These runs were for 5 cuts of its faces together."]}}